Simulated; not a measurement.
{"title": "Diffusion of Bi through WC, by W vacancies", "series": ["Bi in conducting carbides, on a metal's site", "Guests in WC, on the W site"], "method": "Plane-wave PAW DFT in our DFT code, in a neutral periodic cell of the ideal crystal, of fixed size, at 0 K, with no zero-point energy or spin–orbit coupling. The learned potential PET-OMat-S 1.0 proposed starting structures, and gives none of the values. r²SCAN relaxed them with quicker settings: a 2×2×2 k-mesh, a smearing of 0.2 eV, coarser grids, larger cores for a host's late metals, and plane waves that fade out around 390 eV. r²SCAN's energies are single points at those structures, on a 6×6×6 mesh (interpolated from a coarser one) with that cutoff at 390 eV and a search for lower electronic and magnetic states, and are extrapolated from a smearing of 0.1 eV to none. PBEsol, RPBE and optB86b-vdW gave single points on the coarse mesh, with spin only where r²SCAN has moments and with those structures stretched to each one's own lattice, and take r²SCAN's correction for the mesh.", "search": "The potential found 18 forms and tried 85 paths between them. r²SCAN then made 19 relaxations, screened the saddles that could matter by single points, and made 9 climbing-image elastic bands, from bent starts. No saddle's vibrations were calculated. The search allows one vacancy, within 5.2 Å of the guest, and at most one host atom on a wrong site, so it leaves out clusters of vacancies. This is diffusion through the perfect lattice, while in a real film grain boundaries are often much faster.", "definitions": "The migration barrier is the highest saddle of the lowest path found on which the guest can travel without end, over the defect's lowest form. The pair has to travel as a whole, so the vacancy must also get round the guest, or leave it and come back. A binding energy is positive where the two attract. The activation energies are the highest saddle over the lone guest on its site, with and without the cost of making the vacancy, and hold at low temperature while few guests are paired. But where a vacancy costs less than the binding energy, most guests on these sites are paired in equilibrium, so the one with equilibrium vacancies counts from the pair, and equals the migration barrier. Clusters aren't allowed for. A guest that prefers another sort of site has to pay that difference too. A removed host atom goes to a reservoir at either of two limits. Each is where the host meets that pure element (body-centred cubic W; diamond) or, if that comes first, where the other element's vacancies cost nothing. Each method has its own limits, which are named as in r²SCAN. These are outer bounds, which ignore antisites, the host's other compounds and any that the guest would form. A relaxation volume is by how much the defect would swell the crystal at a fixed shape (which the bulk modulus also assumes), and directions are on the conventional cell's three axes.", "known_errors": "Against measurements, the main method's activation energies with equilibrium vacancies, taken at a pure element's chemical potential or midway between the two and not at these records' narrower limits, were 51% off on average (2.25 eV, and at worst 101% too high, for Mo in MoSi₂) for 10 cases in TiC, ZrC, NbC, NiAl, MoSi₂, TiSi₂, CoSi₂ and TiN, and 9 were too high. That misses our mark for the values. The other functionals erred alike. The cell's size and the search's limits explain a part. The rest, which wasn't tested, is probably that real samples are off stoichiometry, and diffuse by clusters of defects or along boundaries. So diffusion in a real film may be many decades faster. The barrier wasn't checked apart from the other terms. In tests, a final mesh 1.6 times as dense moved 9 barriers by 0.01 eV on average (0.4% of their size, and 0.03 eV at most), and 21 vacancies' formation energies by 0.03 eV on average (1.4% of their size, and 0.13 eV at most). Cells of twice the size moved 14 barriers by 0.09 eV on average (3.0% of their size, and 0.39 eV at most), and 12 vacancies' formation energies by 0.07 eV on average (2.3% of their size, and 0.29 eV at most). VASP in our DFT code's place moved 7 barriers by 0.01 eV on average (0.3% of their size, and 0.02 eV at most), and 4 vacancies' formation energies by 0.01 eV on average (0.3% of their size, and 0.02 eV at most). The search can miss a lower path or form. Of 53 routes that a test searched again, twice as hard and with other potentials, 4 ended with a saddle or a resting form over 0.1 eV lower, and 2 with one that much higher, by up to 23% of the barrier. Binding energies are less sure in proportion. The denser mesh moved 7 of them by 0.03 eV on average (9% of their size, and 0.06 eV at most), and the larger cells moved 10 by 0.04 eV (10%, and 0.14 eV at most).", "host": {"name": "WC", "structure": "WC type", "space_group": "P-6m2 (187)", "r²SCAN lattice constants, Å": [2.913, 2.913, 2.836], "r²SCAN bulk modulus, GPa": 404, "supercell": "128 sites, at least 11.34 Å from their images", "formation energy, eV per atom": {"r²SCAN": -0.23, "PBEsol": -0.25, "RPBE": -0.2, "optB86b-vdW": -0.25}, "r²SCAN mean Bader charges, e": {"W": 1.49, "C": -1.49}, "r²SCAN chemical potentials, in eV from the pure elements'": {"W-rich": {"W": 0.0, "C": -0.46}, "C-rich": {"W": -0.46, "C": 0.0}}}, "values": {"migration barrier, eV": {"r²SCAN": 4.62, "PBEsol": 4.76, "RPBE": 4.55, "optB86b-vdW": 4.64}, "vacancy's formation energy, eV": {"against pure W": {"r²SCAN": 6.5, "PBEsol": 6.75, "RPBE": 6.06, "optB86b-vdW": 6.54}, "W-rich": {"r²SCAN": 6.5, "PBEsol": 6.75, "RPBE": 6.06, "optB86b-vdW": 6.54}, "C-rich": {"r²SCAN": 6.04, "PBEsol": 6.26, "RPBE": 5.66, "optB86b-vdW": 6.05}}, "activation energy with equilibrium vacancies, eV": {"W-rich": {"r²SCAN": 9.75, "PBEsol": 10.04, "RPBE": 9.18, "optB86b-vdW": 9.73}, "C-rich": {"r²SCAN": 9.29, "PBEsol": 9.55, "RPBE": 8.78, "optB86b-vdW": 9.23}}, "binding energy of the lowest pair, eV": {"r²SCAN": 1.37, "PBEsol": 1.46, "RPBE": 1.43, "optB86b-vdW": 1.46}, "activation energy at a fixed concentration of vacancies, eV": {"r²SCAN": 3.25, "PBEsol": 3.29, "RPBE": 3.12, "optB86b-vdW": 3.19}, "r²SCAN binding energy of a pair 5.05 Å apart, partly with the quicker settings, eV": 0.12, "the path's highest hop that moves the guest": {"in which": "the guest moves 2.72 Å", "its top over the lowest pair, eV": {"r²SCAN": 1.35, "PBEsol": 1.49, "RPBE": 1.4, "optB86b-vdW": 1.44}}, "directions": "That barrier is for travel within the (0 0 1) plane or any equivalent. A vacancy that goes further than 5.2 Å from the guest wasn't tried, and might open more directions at that barrier.", "migration barrier in all three dimensions (an upper bound), eV": {"r²SCAN": 4.82, "PBEsol": 4.91, "RPBE": 4.61, "optB86b-vdW": 4.79}, "agreement": "r²SCAN, PBEsol, RPBE and optB86b-vdW put the migration barrier from 4.55 to 4.76 eV, a spread of 5% of r²SCAN's value."}, "rates": {"about": "Each is log₁₀ of a rate in s⁻¹, as ν exp(−E/kT) with that functional's energy. ν is 3.6 THz, the frequency in a sine-shaped well of the limiting hop's r²SCAN height, length and mass. That leaves out the entropy and the number of equivalent hops, which can add two or more decades, and an error of 0.1 eV is 0.75 decades at 400 °C.", "one pair's passages over the highest saddle": {"100 °C": {"r²SCAN": -49.9, "PBEsol": -51.7, "RPBE": -48.9, "optB86b-vdW": -50.2}, "400 °C": {"r²SCAN": -22.1, "PBEsol": -23.1, "RPBE": -21.5, "optB86b-vdW": -22.2}, "800 °C": {"r²SCAN": -9.2, "PBEsol": -9.8, "RPBE": -8.8, "optB86b-vdW": -9.2}}}, "the lowest form, in r²SCAN": {"form": "The guest is on a site of W, 0.2 Å from its centre. Empty site: W (2.6 Å from the guest).", "guest's nearest atoms' distances, Å": {"C": [2.39, 2.39, 2.39, 2.48, 2.48, 2.48], "W": [2.96, 2.96, 2.96, 2.96, 2.96, 2.96, 3.04]}, "guest's Bader charge, e": 1.01, "guest's Bader volume, Å³": 16.4, "guest's moment, μB": 0.0, "relaxation volume, Å³": 7.1, "atoms around the guest (x y z from it, Å)": "C 0.00 2.02 1.27; C -1.75 -1.01 1.27; C 1.76 -1.01 1.27; C 0.00 1.80 -1.71; C -1.56 -0.90 -1.71; C 1.56 -0.90 -1.71; W -1.47 2.56 -0.20; W -2.95 0.00 -0.20; W 1.47 2.56 -0.20; W 2.95 0.00 -0.20; W 1.48 -2.56 -0.20; W -1.48 -2.56 -0.20; W 0.00 0.00 -3.04"}, "the highest saddle, in r²SCAN": {"on a hop in which": "an atom of W moves 2.83 Å", "that atom's nearest atoms' distances, Å": {"C": [1.96, 1.97, 2.39, 2.39, 2.53, 2.53], "W": [2.47]}, "guest's nearest atoms' distances, Å": {"C": [2.3, 2.3, 2.4, 2.4, 2.42, 2.42], "W": [2.84, 2.87, 2.87, 2.93, 2.99]}, "guest's Bader charge, e": 1.2, "guest's Bader volume, Å³": 14.9, "guest's moment, μB": 0.0, "relaxation volume, Å³": 8.7, "atoms around the guest (x y z from it, Å)": "C 1.37 -0.94 1.59; C 1.37 -0.94 -1.59; C -0.15 1.86 -1.51; C -0.15 1.86 1.51; C -1.66 -0.87 -1.53; C -1.66 -0.87 1.53; W 1.34 -2.51 0.00; W -0.13 0.02 -2.87; W -0.14 0.02 2.87; W 1.30 2.63 0.00; W -1.59 -2.53 0.00; W -3.00 0.02 0.00; W -1.62 2.59 0.00"}, "path": {"about": "Energies here are r²SCAN's with the quicker settings, over form A, which is the lowest with the final ones. These hops can be repeated without end, and each round advances the guest by 2.52 Å along [1 -1 0] on average.", "forms": {"A": {"energy, eV": 0.0, "form": "The guest is on a site of W, 0.2 Å from its centre. Empty site: W (2.6 Å from the guest)."}, "B": {"energy, eV": 0.58, "form": "The guest is on a site of W, 0.11 Å from its centre. Empty site: W (2.8 Å from the guest)."}, "C": {"energy, eV": 1.25, "form": "The guest is on a site of W, 0.0 Å from its centre. Empty site: W (5.0 Å from the guest)."}, "D": {"energy, eV": 1.33, "form": "The guest is on a site of W, 0.02 Å from its centre. Empty site: W (5.0 Å from the guest)."}}, "hops": [{"from": "B", "to": "C", "in which": "an atom of W moves 2.83 Å", "top, eV": 4.61}, {"from": "C", "to": "B", "in which": "an atom of W moves 2.83 Å", "top, eV": 4.61}, {"from": "B", "to": "D", "in which": "an atom of W moves 2.82 Å", "top, eV": 4.42}, {"from": "D", "to": "B", "in which": "an atom of W moves 2.82 Å", "top, eV": 4.42}, {"from": "B", "to": "B", "in which": "the guest moves 2.72 Å", "top, eV": 1.38}]}, "run_times": ["r²SCAN relaxation of the perfect supercell, in our DFT code (128 atoms): 47 s on 16 vCPUs (AMD EPYC).", "r²SCAN single points at the full cutoff, on the fine mesh with a search for lower electronic states, and on the coarse mesh, in our DFT code, 2 runs (127 to 128 atoms): 577 to 744 s each on 16 vCPUs (AMD EPYC).", "single points in PBEsol, RPBE, optB86b-vdW, in our DFT code, 2 runs (127 to 128 atoms): 96 to 97 s each on 8 vCPUs (AMD EPYC).", "relaxations of a reference crystal or molecule in each functional, in our DFT code, 8 runs (1 to 8 atoms): 4 to 50 s each on 8 vCPUs (AMD EPYC, Intel Xeon 6975P-C).", "a search for forms and paths with the learned potential PET-OMat-S 1.0, which only proposes structures (127 atoms): 1,017 s on 8 vCPUs (AMD EPYC).", "a stretch of the search for the lowest path, which is many r²SCAN relaxations and elastic bands, in our DFT code (127 atoms): 201 s on one H100.", "r²SCAN single points at the full cutoff, on the fine mesh with a search for lower electronic states, and on the coarse mesh, in our DFT code, 6 runs (127 to 128 atoms): 25 to 39 s each on one H100.", "single points in PBEsol, RPBE, optB86b-vdW, in our DFT code, 2 runs (127 to 128 atoms): 9 to 46 s each on one H100.", "a search for single sites' forms with the learned potential PET-OMat-S 1.0, which only proposes structures, 2 runs (127 to 128 atoms): 60 to 351 s each on 4 vCPUs (AMD EPYC).", "r²SCAN relaxations of one site, in our DFT code, 2 runs (127 to 128 atoms): 47 to 106 s each on 8 vCPUs (AMD EPYC, Intel Xeon 6975P-C)."]}